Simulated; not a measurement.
{"formula": "CsAuCl3", "space_group": "I4/mmm", "property": "relaxed structure and ground state", "method": {"name": "LAK", "program": "VASP 6.6.1", "in_general": "The crystal is relaxed with density functional theory in VASP, a plane-wave PAW code, using LAK, a meta-GGA functional, with spin. DFT starts from a learned potential's guess (PET-MAD or PET-OMat) where that lies near the starting structure, and from the starting structure too where the guess goes far. A few collinear magnetic orders are tried wherever a moment survives, and the relaxation keeps the starting symmetry unless such an order lowers it. All this is at 0 K, for perfectly ordered crystals, without zero-point energy, spin–orbit coupling, a Hubbard U or long-range dispersion forces. VASP gives the energies, forces and stresses, and our own optimiser moves the atoms and the cell, with the stress corrected for the finite cutoff."}, "values": {"volume_Å3_per_atom": 31.12, "density_g_per_cm3": 4.65, "formation_energy_eV_per_atom": -1.384, "band_gap_eV": 0.76, "least_direct_gap_eV": 0.79, "magnetic_order": "none"}, "structure": {"cell": {"a": 7.527, "c": 10.987}, "sites": [["Cs", "4d", 0, 0.5, 0.25], ["Au", "2a", 0, 0, 0], ["Au", "2b", 0, 0, 0.5], ["Cl", "4e", 0, 0, 0.2124], ["Cl", "8h", 0.2785, 0.2785, 0]], "relaxed_in": "LAK", "starting_structure": "a measured one from the Crystallography Open Database", "before_relaxation": {"space_group": "I4/mmm", "cell": {"a": 7.49, "c": 10.87}, "sites": [["Cs", "4d", 0, 0.5, 0.25], ["Au", "2a", 0, 0, 0], ["Au", "2b", 0, 0, 0.5], ["Cl", "4e", 0, 0, 0.212], ["Cl", "8h", 0.272, 0.272, 0]]}}, "measured": ["Measured at an unlisted temperature: a = 7.490 Å and c = 10.870 Å (Elliott and Pauling, Journal of the American Chemical Society, 1938; COD 1010201). Cells that old were often given in kX units, and so may be 0.2% too short. The relaxed volume is 2.1% larger. In the measured cell, the relaxed fractional coordinates put every atom within 0.07 Å of its measured place."], "notes_on_the_results": {"notes": ["Relaxed CsAuCl₃: space group I4/mmm, 10 atoms in the primitive cell, 31.12 Å³ per atom, 4.65 g/cm³", "Neighbours: Cs has 12 Cl (4 at 3.79 and 8 at 3.84 Å) [CsCl₁₂ cuboctahedron]. Au1 has 6 Cl (2 at 2.33 and 4 at 2.96 Å, the nearest two 180° apart). Au2 has 6 Cl (4 at 2.36 and 2 at 3.16 Å) [AuCl₄ square]. Cl1 has 2 Au at 2.33 and 3.16 Å (180° apart) and 4 Cs at 3.79 Å. Cl2 has 2 Au at 2.36 and 2.96 Å (180° apart) and 4 Cs at 3.84 Å.", "Formation energy: −1.384 eV per atom, from bcc Cs (space group Im-3m), fcc Au (space group Fm-3m) and Cl₂ molecules.", "Magnetism: no moments survive from a start with parallel spins.", "Band gap (LAK): 0.76 eV, indirect, from a point near k = (0.4, 0, 0) to a point near k = (0.5, 0, 0). At their nearest, the two edges' k-points lie 0.08 Å⁻¹ apart. The least direct gap is 0.79 eV, at a point near k = (0.45, 0, 0.04). Here k is in the reciprocal axes of the conventional cell."]}, "run_times": {"this_calculation": ["VASP, LAK single point, 3 runs (10 atoms): from 1.9 min (16 k-points, spin-polarised, light settings) to 3.1 min (4×4×4 k-mesh) on 4 vCPUs (Intel Xeon), summing to 7.7 min.", "The learned potential PET-OMat, finite-difference Hessian to precondition DFT's relaxation (10 atoms): 12 s on 4 vCPUs (Intel Xeon).", "VASP, LAK relaxation (10 atoms, 75 k-points, 4 steps): 3.5 min on 16 vCPUs (Intel Xeon).", "VASP, LAK single point with band energies (10 atoms, 75 k-points, bands at 110 k-points): 6.6 min on 16 vCPUs (AMD EPYC).", "Together these used 3.2 vCPU-hours."]}}